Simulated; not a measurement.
{"formula": "SrAg2InS4", "space_group": "I-42m", "property": "Bader charges", "method": {"name": "r²SCAN, with Bader's analysis of the density", "program": "our DFT code", "known_error": "In our tests on over 100 crystals, our DFT code's and VASP's mean charges of an element differed by 0.01 e in the median, and by about 0.3 e at most, in perchlorates, where our DFT code's match a calculation with all the electrons."}, "notes": ["A Bader charge is not an oxidation state: in a salt it's usually smaller, and in an alloy it also counts how the atoms share the space.", "Our own script averages the atoms' charges, and gives any maximum of the density on a bond between two like atoms of a non-metal or metalloid to those atoms.", "Electrons between the atoms, as in an electride, count as an atom's unless the density has a maximum there."], "structure": {"cell": {"a": 6.953, "c": 7.612}, "sites": [["Ag", "4d", 0, 0.5, 0.25], ["Sr", "2a", 0, 0, 0], ["In", "2b", 0, 0, 0.5], ["S", "8i", 0.2036, 0.2036, 0.3059]], "relaxed_in": "r²SCAN", "starting_structure": "a calculated one from the Alexandria database"}, "values": {"mean_charges_e": {"Ag": 0.47, "Sr": 1.58, "In": 1.32, "S": -0.96}, "mean_basin_volumes_Å3": {"Ag": 21.0, "Sr": 19.0, "In": 17.3, "S": 26.4}}, "ground_state": {"method": "r²SCAN", "program": "our DFT code", "energy_above_hull_meV_per_atom": 22, "magnetic_order": "none"}, "run_times": {"this_property": ["Our DFT code, r²SCAN single point with Bader charges (8 atoms, 8×8×8 k-mesh): 20 s on 4 vCPUs (AMD EPYC)."]}}